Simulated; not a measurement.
{"formula": "KTlZnBr4", "space_group": "P2_1/m", "property": "spin–orbit splittings at the band edges", "method": {"name": "r²SCAN with spin–orbit coupling", "program": "dft", "known_error": "In our tests on 11 semiconductors with no atom heavier than tellurium, r²SCAN's split-off energies were typically 5% under the measured ones (in Carrier and Wei, arXiv:cond-mat/0403409), while its gaps are usually too narrow, and its spin splittings have had only one test against measurement (Sakano et al., arXiv:1205.3005)."}, "notes": ["The bands, and so the gap, were made self-consistent with spin–orbit coupling, with no atom moved.", "The crystal has an inversion, which with time reversal keeps every level twofold, so no band's spins are split.", "Coordinates of k are in the reciprocal axes of the conventional cell.", "The remaining notes are on the crystal's structure and ground state.", "Without spin–orbit coupling, the gap in r²SCAN+rVV10 of a halide of Tl or Pb is typically about 10% too narrow.", "With spin–orbit coupling a gap in r²SCAN+rVV10 is usually too narrow, so it needn't be nearer the real one than the gap without."], "structure": {"cell": {"a": 7.094, "b": 7.298, "c": 9.129, "beta": 109.13}, "sites": [["K", "2e", 0.2123, 0.25, 0.0462], ["Tl", "2e", 0.2756, 0.25, 0.576], ["Zn", "2e", 0.7893, 0.25, 0.2094], ["Br", "2e", 0.5826, 0.25, 0.3692], ["Br", "2e", 0.6127, 0.25, 0.935], ["Br", "4f", -0.0161, 0.0063, 0.7305]], "relaxed_in": "r²SCAN+rVV10", "starting_structure": "a calculated one from the Alexandria database"}, "values": {"r²SCAN_gap_without_the_coupling_eV": 4.28, "r²SCAN_gap_with_the_coupling_eV": 4.0, "valence_top_at": "near k = (0, 0.33, 0.5)", "conduction_bottom_at": "near k = (0.25, 0, 0)", "valence_spin_splitting_meV": 0, "valence_spin_splitting_coefficient_α_eV_Å": 0, "conduction_spin_splitting_meV": 0, "conduction_spin_splitting_coefficient_α_eV_Å": 0}, "ground_state": {"method": "r²SCAN+rVV10", "program": "dft", "energy_above_hull_meV_per_atom": 3, "magnetic_order": "none"}, "notes_on_the_results": {"notes": ["Without the coupling, neither edge is a threefold level that lies clear of the other bands, so no split-off energy is given."]}, "run_times": {"this_property": ["r²SCAN single point (14 atoms, 24 k-points): 18 s on 4 vCPUs (Intel Xeon).", "r²SCAN single point (14 atoms, 90 k-points): 4 s on 16 vCPUs (AMD EPYC).", "r²SCAN single point with band energies, 2 runs (14 atoms, 24 k-points): 6 s (bands at 75 k-points) and 9 s (bands at 50 k-points) on 16 vCPUs.", "r²SCAN single point with band energies (14 atoms, 24 k-points, bands at 24 k-points): 26 s on 4 vCPUs (Intel Xeon).", "r²SCAN+SOC single point with band energies (14 atoms, 24 k-points, with a search for the band edges over many further k-points): 28 s on 16 vCPUs (Intel Xeon).", "Together these used 15 vCPU-minutes."]}}